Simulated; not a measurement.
{"formula": "CsCl", "space_group": "Pm-3m", "property": "relaxed structure and ground state", "method": {"name": "PBEsol", "program": "VASP 6.6.1", "in_general": "The crystal is relaxed with density functional theory in VASP, a plane-wave PAW code, using PBEsol, a GGA functional, with spin. DFT starts from a learned potential's guess (PET-MAD or PET-OMat) where that lies near the starting structure, and from the starting structure too where the guess goes far. A few collinear magnetic orders are tried wherever a moment survives, and the relaxation keeps the starting symmetry unless such an order lowers it. All this is at 0 K, for perfectly ordered crystals, without zero-point energy, spin–orbit coupling, a Hubbard U or long-range dispersion forces. VASP gives the energies, forces and stresses, and our own optimiser moves the atoms and the cell, with the stress corrected for the finite cutoff."}, "structure": {"cell": {"a": 4.069}, "sites": [["Cs", "1a", 0, 0, 0], ["Cl", "1b", 0.5, 0.5, 0.5]], "relaxed_in": "PBEsol", "starting_structure": "a measured one from the Crystallography Open Database", "before_relaxation": {"space_group": "Pm-3m", "cell": {"a": 4.115}, "sites": [["Cs", "1a", 0, 0, 0], ["Cl", "1b", 0.5, 0.5, 0.5]]}}, "values": {"volume_Å3_per_atom": 33.69, "density_g_per_cm3": 4.15, "formation_energy_eV_per_atom": -2.003, "band_gap_eV": 5.23, "least_direct_gap_eV": 5.23, "magnetic_order": "none"}, "measured": ["Measured at an unlisted temperature: a = 4.123 Å (Wyckoff, Crystal Structures, volume 1, 1963; COD 9008789). The relaxed volume is 3.9% smaller.", "The calculation began from the structure of COD 9009743 (the Crystallography Open Database).", "That cell is probably in kX units, and so 0.2% too short, which makes its volume 0.6% too small."], "notes_on_the_results": {"notes": ["Relaxed CsCl: space group Pm-3m, 2 atoms in the primitive cell, 33.69 Å³ per atom, 4.15 g/cm³", "Neighbours: Cs has 8 Cl at 3.52 Å [CsCl₈ cube]. Cl has 8 Cs at 3.52 Å.", "Formation energy: −2.003 eV per atom, from bcc Cs (space group Im-3m) and Cl₂ molecules.", "Magnetism: no moments survive from a start with parallel spins.", "Band gap (PBEsol): 5.23 eV, direct, at Γ."]}, "run_times": {"this_calculation": ["VASP, PBEsol single point, 2 runs (2 atoms): 7 s (500 k-points) and 11 s (5×5×5 k-mesh, spin-polarised, light settings) on 16 vCPUs (AMD EPYC).", "The learned potential PET-OMat, finite-difference Hessian to precondition DFT's relaxation (2 atoms): 8 s on 4 vCPUs (AMD EPYC).", "VASP, PBEsol relaxation (2 atoms, 5×5×5 k-mesh, 4 steps): 23 s on 16 vCPUs (AMD EPYC).", "VASP, PBEsol single point with band energies (2 atoms, 128 k-points, bands at 50 k-points): 12 s on 16 vCPUs (AMD EPYC).", "Together these used 15 vCPU-minutes."]}}